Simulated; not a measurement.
{"material": "Si₀.₂₅Ge₀.₇₅/Si₀.₀₉₃₇₅Ge₀.₉₀₆₂₅ on Si₀.₂₅Ge₀.₇₅(001)", "family": "junctions of silicon, germanium and tin", "design": {"substrate": "Si0.25Ge0.75", "face": "001", "first": "Si0.25Ge0.75", "second": "Si0.09375Ge0.90625"}, "junction": "Si₀.₂₅Ge₀.₇₅/Si₀.₀₉₃₇₅Ge₀.₉₀₆₂₅ on Si₀.₂₅Ge₀.₇₅(001)", "substrate": "Si0.25Ge0.75", "face": "001", "method": "VASP. Each layer is strained to the substrate's lattice and relaxed in r²SCAN+rVV10. Its band edges are HSE06's, plus the shift that spin–orbit coupling gives the valence edge in r²SCAN. A superlattice of the two, relaxed in r²SCAN, lines them up. An alloy's conduction edge is the centre of its lowest unfolded valley. Its valence edge comes from the centre of its cell's three top levels, split again by the standard three-band formula, with its parents' calculated splitting under this strain and the cell's own strength of spin–orbit coupling.", "check_against_measurements": {"summary": "Against 19 measured junctions on (001), the barrier for holes missed by 0.10 eV on average, which passed narrowly. Most were measured by only one laboratory each, 17 have pure silicon as one side, and only three differ in tin, by up to 10%. The four barriers for electrons all join silicon to alloys with at most 35% germanium, so those in germanium-rich or tin alloys are unchecked, as are junctions of germanium with its tin alloys, the (110) face and the gaps.", "properties": {"barrier for holes": {"bar": "met", "least_change_taken_as_resolved": "0.2 eV"}, "barrier for electrons": {"bar": "missed, with only four measured junctions against the six needed, though those were 0.05 eV off on average", "least_change_taken_as_resolved": "0.2 eV"}}}, "limits": "The atoms are at rest and the interfaces abrupt. Each layer is taken as coherent and uniform, whether or not it could be grown so. This method's gaps are mostly too small, by up to about 0.3 eV in cubic III–V compounds, 0.5 in cubic II–VI ones and 0.9 in ZnO, so it can close a narrow gap that is really open. Against the centre of the top levels in cells of 256 atoms, in r²SCAN without spin–orbit coupling, an alloy's valence edge was mostly within 0.04 eV, but up to 0.12 too low in alloys of very unlike anions, whose highest, partly localised level lay up to 0.18 above it. The small cell also mixes the valleys, so the conduction edge can lie 0.3 eV above the cell's lowest level, and is then uncertain by about 0.1.", "definition": "A barrier is the step in energy that a carrier meets in passing from the first layer into the second, as the mean of the superlattice's two interfaces. For electrons it is the second layer's conduction edge less the first's, and for holes the first layer's valence edge less the second's.", "barriers_eV": {"HSE06": {"electrons": 0.04, "holes": -0.147}, "HSE06 with spin–orbit coupling": {"electrons": 0.04, "holes": -0.158}}, "alignment_as_calculated": "of type II, with electrons in the first layer and holes in the second, whose edges lie 0.77 eV apart, though its smaller barrier is near enough to zero for the method's error to change the type", "first_layer": {"material": "Si0.25Ge0.75", "cell": "one special quasirandom structure of 32 atoms", "unstrained_a_by_Vegards_law_A": 5.596, "mean_strain_in_plane_percent": 0.0, "strain_along_growth_axis_percent": -0.19, "mean_tensile_stress_in_plane_GPa": 0.2, "mean_bond_lengths_A": {"Ge–Ge": 2.441, "Si–Ge": 2.403, "Si–Si": 2.367}, "band_gap_eV": {"HSE06": 1.003, "HSE06 with spin–orbit coupling": 0.925}, "HSE06_valleys_above_conduction_edge_eV": {"Δ": [0.05, 0.04, 0.0], "X": [0.18, 0.15, 0.09], "L": [0.11, 0.12, 0.1, 0.13], "Γ": [0.69]}, "splitting_of_top_two_valence_bands_from_its_parents_under_this_strain_eV": 0.0, "small_cells_own_highest_level_above_the_valence_edge_eV": 0.003, "structure_before_relaxing": {"cell_A": [[7.914, 0.0, 0.0], [0.0, 7.914, 0.0], [0.0, 0.0, 11.192]], "symbols": ["Ge", "Ge", "Ge", "Ge", "Si", "Ge", "Ge", "Ge", "Ge", "Ge", "Ge", "Ge", "Si", "Si", "Ge", "Ge", "Ge", "Ge", "Ge", "Si", "Ge", "Ge", "Ge", "Ge", "Ge", "Ge", "Si", "Ge", "Si", "Ge", "Si", "Si"], "positions_A": [[0.0, 0.0, 0.7], [1.978, 0.0, 2.098], [1.978, 1.978, 3.498], [0.0, 1.978, 4.896], [0.0, 0.0, 6.296], [1.978, 0.0, 7.694], [1.978, 1.978, 9.094], [0.0, 1.978, 10.492], [0.0, 3.957, 0.7], [1.978, 3.957, 2.098], [1.978, 5.935, 3.498], [0.0, 5.935, 4.896], [0.0, 3.957, 6.296], [1.978, 3.957, 7.694], [1.978, 5.935, 9.094], [0.0, 5.935, 10.492], [3.957, 0.0, 0.7], [5.935, 0.0, 2.098], [5.935, 1.978, 3.498], [3.957, 1.978, 4.896], [3.957, 0.0, 6.296], [5.935, 0.0, 7.694], [5.935, 1.978, 9.094], [3.957, 1.978, 10.492], [3.957, 3.957, 0.7], [5.935, 3.957, 2.098], [5.935, 5.935, 3.498], [3.957, 5.935, 4.896], [3.957, 3.957, 6.296], [5.935, 3.957, 7.694], [5.935, 5.935, 9.094], [3.957, 5.935, 10.492]]}, "structure_after_relaxing": {"cell_A": [[7.914, 0.0, 0.0], [0.0, 7.914, 0.0], [0.0, 0.0, 11.171]], "symbols": ["Ge", "Ge", "Ge", "Ge", "Si", "Ge", "Ge", "Ge", "Ge", "Ge", "Ge", "Ge", "Si", "Si", "Ge", "Ge", "Ge", "Ge", "Ge", "Si", "Ge", "Ge", "Ge", "Ge", "Ge", "Ge", "Si", "Ge", "Si", "Ge", "Si", "Si"], "positions_A": [[-0.004, -0.005, 0.7], [1.989, -0.004, 2.1], [2.006, 1.983, 3.525], [-0.0, 1.983, 4.945], [-0.008, -0.012, 6.29], [1.959, -0.006, 7.651], [1.974, 2.008, 9.035], [-0.0, 1.987, 10.468], [-0.008, 3.963, 0.706], [1.984, 3.962, 2.094], [1.974, 5.932, 3.51], [-0.024, 5.93, 4.917], [0.017, 3.968, 6.311], [1.984, 3.962, 7.631], [2.005, 5.904, 9.051], [-0.023, 5.928, 10.438], [3.963, -0.035, 0.668], [5.927, -0.027, 2.13], [5.909, 1.987, 3.533], [3.957, 2.009, 4.921], [3.965, 0.02, 6.262], [5.955, -0.028, 7.68], [5.94, 1.983, 9.057], [3.958, 1.982, 10.46], [3.967, 3.992, 0.674], [5.931, 3.985, 2.125], [5.938, 5.928, 3.517], [3.979, 5.905, 4.894], [3.938, 3.94, 6.284], [5.928, 3.983, 7.657], [5.91, 5.93, 9.072], [3.979, 5.932, 10.431]]}}, "second_layer": {"material": "Si0.09375Ge0.90625", "cell": "one special quasirandom structure of 32 atoms", "unstrained_a_by_Vegards_law_A": 5.63, "mean_strain_in_plane_percent": -0.6, "strain_along_growth_axis_percent": 0.38, "mean_tensile_stress_in_plane_GPa": -0.8, "mean_bond_lengths_A": {"Ge–Ge": 2.438, "Si–Ge": 2.401, "Si–Si": 2.362}, "band_gap_eV": {"HSE06": 0.896, "HSE06 with spin–orbit coupling": 0.806}, "HSE06_valleys_above_conduction_edge_eV": {"L": [0.03, 0.0, 0.0, 0.01], "Δ": [0.07, 0.07, 0.15], "X": [0.21, 0.23, 0.26], "Γ": [0.33]}, "splitting_of_top_two_valence_bands_from_its_parents_under_this_strain_eV": 0.054, "small_cells_own_highest_level_above_the_valence_edge_eV": -0.001, "structure_before_relaxing": {"cell_A": [[7.914, 0.0, 0.0], [0.0, 7.914, 0.0], [0.0, 0.0, 11.324]], "symbols": ["Si", "Si", "Ge", "Ge", "Ge", "Ge", "Ge", "Ge", "Ge", "Ge", "Ge", "Ge", "Ge", "Ge", "Ge", "Ge", "Ge", "Ge", "Si", "Ge", "Ge", "Ge", "Ge", "Ge", "Ge", "Ge", "Ge", "Ge", "Ge", "Ge", "Ge", "Ge"], "positions_A": [[0.0, 0.0, 0.708], [1.978, 0.0, 2.123], [1.978, 1.978, 3.539], [0.0, 1.978, 4.954], [0.0, 0.0, 6.37], [1.978, 0.0, 7.785], [1.978, 1.978, 9.201], [0.0, 1.978, 10.617], [0.0, 3.957, 0.708], [1.978, 3.957, 2.123], [1.978, 5.935, 3.539], [0.0, 5.935, 4.954], [0.0, 3.957, 6.37], [1.978, 3.957, 7.785], [1.978, 5.935, 9.201], [0.0, 5.935, 10.617], [3.957, 0.0, 0.708], [5.935, 0.0, 2.123], [5.935, 1.978, 3.539], [3.957, 1.978, 4.954], [3.957, 0.0, 6.37], [5.935, 0.0, 7.785], [5.935, 1.978, 9.201], [3.957, 1.978, 10.617], [3.957, 3.957, 0.708], [5.935, 3.957, 2.123], [5.935, 5.935, 3.539], [3.957, 5.935, 4.954], [3.957, 3.957, 6.37], [5.935, 3.957, 7.785], [5.935, 5.935, 9.201], [3.957, 5.935, 10.617]]}, "structure_after_relaxing": {"cell_A": [[7.914, 0.0, 0.0], [0.0, 7.914, 0.0], [0.0, 0.0, 11.303]], "symbols": ["Si", "Si", "Ge", "Ge", "Ge", "Ge", "Ge", "Ge", "Ge", "Ge", "Ge", "Ge", "Ge", "Ge", "Ge", "Ge", "Ge", "Ge", "Si", "Ge", "Ge", "Ge", "Ge", "Ge", "Ge", "Ge", "Ge", "Ge", "Ge", "Ge", "Ge", "Ge"], "positions_A": [[0.022, 0.004, 0.736], [1.952, 0.001, 2.098], [1.974, 1.948, 3.502], [-0.024, 1.975, 4.914], [-0.004, 0.006, 6.35], [1.978, 0.005, 7.765], [1.974, 1.975, 9.191], [0.005, 1.946, 10.628], [-0.004, 3.953, 0.713], [1.979, 3.957, 2.119], [1.974, 5.967, 3.503], [0.004, 5.939, 4.939], [0.0, 3.951, 6.345], [1.974, 3.952, 7.771], [1.974, 5.94, 9.19], [0.001, 5.967, 10.633], [3.933, 0.004, 0.736], [5.962, 0.027, 2.12], [5.939, 1.973, 3.525], [3.98, 1.97, 4.908], [3.961, 0.006, 6.351], [5.936, 0.0, 7.77], [5.942, 1.97, 9.197], [3.954, 1.973, 10.603], [3.962, 3.953, 0.711], [5.936, 3.93, 2.143], [5.939, 5.94, 3.527], [3.951, 5.944, 4.934], [3.957, 3.952, 6.346], [5.94, 3.957, 7.777], [5.942, 5.944, 9.196], [3.958, 5.941, 10.608]]}}, "superlattice_before_relaxing": {"cell_A": [[7.914, 0.0, 0.0], [0.0, 7.914, 0.0], [0.0, 0.0, 33.711]], "symbols": ["Ge", "Ge", "Ge", "Ge", "Si", "Ge", "Ge", "Ge", "Ge", "Ge", "Ge", "Ge", "Si", "Si", "Ge", "Ge", "Ge", "Ge", "Ge", "Si", "Ge", "Ge", "Ge", "Ge", "Ge", "Ge", "Si", "Ge", "Si", "Ge", "Si", "Si", "Ge", "Ge", "Ge", "Ge", "Ge", "Ge", "Ge", "Ge", "Ge", "Ge", "Ge", "Si", "Ge", "Ge", "Si", "Ge", "Si", "Si", "Ge", "Ge", "Ge", "Ge", "Ge", "Ge", "Ge", "Ge", "Ge", "Ge", "Ge", "Ge", "Ge", "Ge", "Ge", "Ge", "Si", "Ge", "Ge", "Ge", "Ge", "Ge", "Ge", "Ge", "Ge", "Ge", "Ge", "Ge", "Ge", "Ge", "Si", "Si", "Ge", "Ge", "Ge", "Ge", "Ge", "Ge", "Ge", "Ge", "Si", "Ge", "Ge", "Ge", "Ge", "Ge"], "positions_A": [[7.91, 7.909, 0.7], [1.989, 7.91, 2.1], [2.006, 1.983, 3.525], [7.913, 1.983, 4.945], [7.906, 7.902, 6.29], [1.959, 7.908, 7.651], [1.974, 2.008, 9.035], [7.914, 1.987, 10.468], [7.906, 3.963, 0.706], [1.984, 3.962, 2.094], [1.974, 5.932, 3.51], [7.89, 5.93, 4.917], [0.017, 3.968, 6.311], [1.984, 3.962, 7.631], [2.005, 5.904, 9.051], [7.891, 5.928, 10.438], [3.963, 7.879, 0.668], [5.927, 7.887, 2.13], [5.909, 1.987, 3.533], [3.957, 2.009, 4.921], [3.965, 0.02, 6.262], [5.955, 7.886, 7.68], [5.94, 1.983, 9.057], [3.958, 1.982, 10.46], [3.967, 3.992, 0.674], [5.931, 3.985, 2.125], [5.938, 5.928, 3.517], [3.979, 5.905, 4.894], [3.938, 3.94, 6.284], [5.928, 3.983, 7.657], [5.91, 5.93, 9.072], [3.979, 5.932, 10.431], [7.91, 7.909, 11.871], [1.989, 7.91, 13.271], [2.006, 1.983, 14.697], [7.913, 1.983, 16.116], [7.906, 3.963, 11.877], [1.984, 3.962, 13.265], [1.974, 5.932, 14.682], [7.89, 5.93, 16.088], [3.963, 7.879, 11.839], [5.927, 7.887, 13.302], [5.909, 1.987, 14.704], [3.957, 2.009, 16.092], [3.967, 3.992, 11.845], [5.931, 3.985, 13.297], [5.938, 5.928, 14.688], [3.979, 5.905, 16.066], [0.022, 0.004, 17.493], [1.952, 0.001, 18.854], [1.974, 1.948, 20.259], [7.89, 1.975, 21.67], [7.91, 0.006, 23.107], [1.978, 0.005, 24.522], [1.974, 1.975, 25.948], [0.005, 1.946, 27.385], [7.91, 3.953, 17.47], [1.979, 3.957, 18.875], [1.974, 5.967, 20.259], [0.004, 5.939, 21.696], [0.0, 3.951, 23.102], [1.974, 3.952, 24.528], [1.974, 5.94, 25.947], [0.001, 5.967, 27.39], [3.933, 0.004, 17.493], [5.962, 0.027, 18.877], [5.939, 1.973, 20.282], [3.98, 1.97, 21.665], [3.961, 0.006, 23.108], [5.936, 0.0, 24.527], [5.942, 1.97, 25.954], [3.954, 1.973, 27.359], [3.962, 3.953, 17.468], [5.936, 3.93, 18.9], [5.939, 5.94, 20.284], [3.951, 5.944, 21.691], [3.957, 3.952, 23.102], [5.94, 3.957, 24.534], [5.942, 5.944, 25.953], [3.958, 5.941, 27.364], [0.022, 0.004, 28.796], [1.952, 0.001, 30.157], [1.974, 1.948, 31.562], [7.89, 1.975, 32.973], [7.91, 3.953, 28.773], [1.979, 3.957, 30.178], [1.974, 5.967, 31.562], [0.004, 5.939, 32.999], [3.933, 0.004, 28.796], [5.962, 0.027, 30.179], [5.939, 1.973, 31.584], [3.98, 1.97, 32.968], [3.962, 3.953, 28.771], [5.936, 3.93, 30.203], [5.939, 5.94, 31.587], [3.951, 5.944, 32.994]]}, "superlattice_after_relaxing": {"cell_A": [[7.914, 0.0, 0.0], [0.0, 7.914, 0.0], [0.0, 0.0, 33.711]], "symbols": ["Ge", "Ge", "Ge", "Ge", "Si", "Ge", "Ge", "Ge", "Ge", "Ge", "Ge", "Ge", "Si", "Si", "Ge", "Ge", "Ge", "Ge", "Ge", "Si", "Ge", "Ge", "Ge", "Ge", "Ge", "Ge", "Si", "Ge", "Si", "Ge", "Si", "Si", "Ge", "Ge", "Ge", "Ge", "Ge", "Ge", "Ge", "Ge", "Ge", "Ge", "Ge", "Si", "Ge", "Ge", "Si", "Ge", "Si", "Si", "Ge", "Ge", "Ge", "Ge", "Ge", "Ge", "Ge", "Ge", "Ge", "Ge", "Ge", "Ge", "Ge", "Ge", "Ge", "Ge", "Si", "Ge", "Ge", "Ge", "Ge", "Ge", "Ge", "Ge", "Ge", "Ge", "Ge", "Ge", "Ge", "Ge", "Si", "Si", "Ge", "Ge", "Ge", "Ge", "Ge", "Ge", "Ge", "Ge", "Si", "Ge", "Ge", "Ge", "Ge", "Ge"], "positions_A": [[7.902, 7.923, 0.713], [1.983, 7.929, 2.111], [2.002, 1.986, 3.545], [7.912, 1.985, 4.958], [7.905, 7.899, 6.292], [1.959, 7.907, 7.653], [1.974, 2.011, 9.035], [7.914, 1.99, 10.47], [7.909, 3.949, 0.687], [1.979, 3.945, 2.093], [1.973, 5.93, 3.499], [7.891, 5.928, 4.916], [0.017, 3.971, 6.316], [1.985, 3.963, 7.631], [2.006, 5.902, 9.051], [7.89, 5.924, 10.436], [3.969, 7.916, 0.701], [5.931, 7.894, 2.151], [5.911, 1.993, 3.544], [3.958, 2.012, 4.928], [3.965, 0.018, 6.262], [5.955, 7.885, 7.682], [5.94, 1.984, 9.058], [3.957, 1.985, 10.46], [3.961, 3.957, 0.675], [5.935, 3.98, 2.117], [5.939, 5.923, 3.516], [3.977, 5.903, 4.89], [3.938, 3.942, 6.287], [5.927, 3.986, 7.658], [5.91, 5.929, 9.072], [3.98, 5.928, 10.428], [7.912, 7.907, 11.863], [1.99, 7.905, 13.261], [2.011, 1.974, 14.683], [7.92, 1.946, 16.091], [7.904, 3.966, 11.884], [1.986, 3.966, 13.272], [1.975, 5.941, 14.69], [7.884, 5.967, 16.093], [3.961, 7.876, 11.829], [5.926, 7.886, 13.283], [5.904, 1.966, 14.699], [3.953, 1.972, 16.082], [3.969, 3.995, 11.851], [5.93, 3.986, 13.312], [5.939, 5.949, 14.688], [3.987, 5.94, 16.071], [0.017, 0.004, 17.502], [1.956, 0.0, 18.849], [1.974, 1.945, 20.257], [7.891, 1.975, 21.672], [7.911, 0.004, 23.105], [1.978, 0.004, 24.521], [1.974, 1.974, 25.947], [0.005, 1.946, 27.383], [7.905, 3.953, 17.478], [1.983, 3.956, 18.874], [1.977, 5.968, 20.257], [0.004, 5.938, 21.691], [0.001, 3.952, 23.101], [1.974, 3.952, 24.527], [1.974, 5.939, 25.946], [0.002, 5.967, 27.388], [3.938, 0.025, 17.484], [5.959, 0.033, 18.881], [5.938, 1.971, 20.29], [3.978, 1.971, 21.667], [3.96, 0.005, 23.108], [5.936, -0.0, 24.526], [5.941, 1.969, 25.953], [3.953, 1.973, 27.359], [3.966, 3.928, 17.459], [5.932, 3.924, 18.907], [5.936, 5.942, 20.282], [3.952, 5.943, 21.691], [3.956, 3.952, 23.103], [5.941, 3.956, 24.533], [5.941, 5.944, 25.953], [3.957, 5.94, 27.364], [0.023, 0.003, 28.792], [1.951, 0.003, 30.155], [1.972, 1.945, 31.567], [7.883, 1.97, 32.974], [7.91, 3.953, 28.771], [1.977, 3.954, 30.18], [1.969, 5.97, 31.558], [0.003, 5.944, 33.003], [3.933, 0.003, 28.794], [5.964, 0.028, 30.173], [5.939, 1.97, 31.578], [3.986, 1.966, 32.965], [3.961, 3.953, 28.772], [5.937, 3.929, 30.201], [5.944, 5.943, 31.58], [3.953, 5.949, 32.98]]}, "run_times": ["r²SCAN+rVV10 relaxation of a strained layer in VASP, 2 runs (32 atoms): 1,491 to 2,912 s each on 16 vCPUs (AMD EPYC).", "r²SCAN and HSE06 levels of a strained layer in VASP, 2 runs (32 atoms): 2,868 to 3,359 s each on 16 vCPUs (AMD EPYC, Intel Xeon).", "r²SCAN levels of a strained layer, without and with spin–orbit coupling, in VASP, 2 runs (32 atoms): 682 to 746 s each on 16 vCPUs (Intel Xeon).", "r²SCAN relaxation of the superlattice in VASP (96 atoms): 845 s on 60 vCPUs (AMD EPYC)."]}